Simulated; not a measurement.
{"material": "amorphous Y₀.₆Zn₀.₄O₁.₃ on InAs", "family": "amorphous insulators on silicon, germanium and other cubic channels", "design": {"channel": "InAs", "host": "Y", "guest": "Zn", "share": 0.4, "nitrogen": 0}, "what": "one cell of amorphous Y₀.₆Zn₀.₄O₁.₃", "formula": "Y28Zn19O61", "method": "Quenched from the melt with the learned potential PET-MAD, which also gave the vibrations, and relaxed with its cell in r²SCAN (our DFT code). The gap with vibrations is from one snapshot, so its difference from the gap at rest is noisy. A gap is at Γ. It passes over one filled level for every 20 anions, and up to as many empty ones that are spread over fewer than ten atoms. The optical permittivity is from r²SCAN in VASP.", "check_against_measurements": {"summary": "This method failed its check, against internal photoemission from one group on 12 channels and photoemission from seven groups on silicon. Between channels, a change in the insulator's conduction edge over the channel's valence edge was 0.68 eV off (root mean square), where 0.5 was allowed and predicting no change gives 0.70. A change of insulator was 0.69 eV off for electrons, against 0.64, and 0.87 for holes, against 0.92. Without silica, both were about twice as far off as predicting no change. Against internal photoemission, the conduction edges of insulators other than silica lay 0.5 eV too low on silicon, on average, and 0.5 eV too high on germanium. Barriers for holes were 0.7 eV too high on average, and Al₂O₃'s and HfO₂'s on silicon 0.9 to 2.3 eV too high. Nine of the alloy channels weren't compared, SiGe among them. The channel's gap, which the barrier for electrons subtracts, is unchecked, as are the density, the permittivity and the bonds.", "properties": {}}, "caveats": ["By our own rule, a cell is partly crystallised if its cations' strongest Bragg peak is over half a perfect crystal's. Glassy ones have 0.15 to 0.4 of it, and some lie between.", "The hybrid's gaps of these glasses can miss those of real films by about 2 eV either way. Silica's is 9.9 eV against a measured 8.9 (Afanas'ev and Stesmans, 2000)."], "quench_ps": 14.4, "partly_crystallised": false, "density_g_cm3": 5.306, "optical_permittivity_zz": 3.973, "gap_ev": {"r2scan": 3.086, "hse06": 4.169, "dielectric_dependent_pbe0": 4.915, "dielectric_dependent_pbe0_with_vibrations": 4.702}, "cations": {"Y": {"anions_around": 6.357, "median_bond_angstrom": 2.294}, "Zn": {"anions_around": 4.105, "median_bond_angstrom": 1.989}}, "largest_force_left_ev_angstrom": 0.036, "structure_from_learned_potential": {"lattice_angstrom": [[11.409, 0.0, 0.0], [0.0, 11.409, 0.0], [0.0, 0.0, 11.409]], "sites_fractional": [["O", 0.6544, 0.1282, 0.0033], ["O", 0.433, 0.6249, 0.7607], ["O", 0.4734, 0.4124, 0.4737], ["Zn", 0.1169, 0.9848, 0.5248], ["O", 0.1135, 0.3282, 0.4365], ["O", 0.8294, 0.9885, 0.6545], ["Zn", 0.9147, 0.8209, 0.9571], ["Zn", 0.8179, 0.5609, 0.9712], ["Y", 0.3002, 0.9844, 0.3491], ["O", 0.1592, 0.5098, 0.0384], ["Y", 0.4162, 0.788, 0.8627], ["O", 0.2671, 0.8635, 0.9582], ["O", 0.0428, 0.1781, 0.6633], ["Zn", 0.6916, 0.8754, 0.6243], ["Zn", 0.4093, 0.6849, 0.3259], ["O", 0.5676, 0.9013, 0.7361], ["Y", 0.4965, 0.1702, 0.1364], ["Zn", 0.0322, 0.1861, 0.4907], ["O", 0.8002, 0.933, 0.8993], ["O", 0.2454, 0.3885, 0.2403], ["Y", 0.954, 0.0352, 0.7964], ["Y", 0.9997, 0.9359, 0.2247], ["Y", 0.9132, 0.8468, 0.5311], ["Zn", 0.277, 0.5316, 0.7454], ["O", 0.9827, 0.5616, 0.2789], ["O", 0.8023, 0.7254, 0.6452], ["Y", 0.9054, 0.41, 0.3911], ["O", 0.377, 0.1611, 0.292], ["O", 0.633, 0.1838, 0.4893], ["O", 0.868, 0.2395, 0.4926], ["Y", 0.8189, 0.6825, 0.25], ["O", 0.4366, 0.1356, 0.6851], ["O", 0.2879, 0.5663, 0.5736], ["O", 0.7572, 0.317, 0.2851], ["Zn", 0.436, 0.9731, 0.6266], ["O", 0.9492, 0.6586, 0.917], ["Y", 0.2762, 0.4343, 0.4258], ["O", 0.8972, 0.4758, 0.5945], ["O", 0.7884, 0.384, 0.9781], ["Y", 0.6077, 0.4404, 0.3208], ["O", 0.0679, 0.9034, 0.6644], ["O", 0.3239, 0.3179, 0.016], ["O", 0.942, 0.7997, 0.3469], ["Zn", 0.7264, 0.2462, 0.8836], ["Y", 0.1378, 0.6951, 0.9804], ["Y", 0.4821, 0.5855, 0.5771], ["Y", 0.7764, 0.1396, 0.3425], ["O", 0.1948, 0.8494, 0.44], ["O", 0.4995, 0.5766, 0.2293], ["O", 0.5558, 0.2679, 0.8343], ["Zn", 0.4272, 0.3496, 0.8922], ["O", 0.5628, 0.8619, 0.9749], ["Y", 0.5734, 0.6797, 0.0773], ["Y", 0.8993, 0.2403, 0.0758], ["O", 0.9025, 0.1989, 0.8814], ["O", 0.4581, 0.9835, 0.4635], ["Zn", 0.5839, 0.5464, 0.8207], ["Zn", 0.5011, 0.1388, 0.4023], ["O", 0.4007, 0.8458, 0.2528], ["O", 0.5166, 0.4881, 0.967], ["Zn", 0.1817, 0.9228, 0.801], ["O", 0.738, 0.2439, 0.7074], ["Y", 0.3625, 0.4816, 0.1144], ["Y", 0.2131, 0.0512, 0.0105], ["O", 0.7328, 0.9029, 0.4611], ["O", 0.4029, 0.0775, 0.9979], ["O", 0.8641, 0.0753, 0.175], ["O", 0.6162, 0.0548, 0.2523], ["O", 0.0328, 0.4357, 0.7995], ["Zn", 0.6457, 0.4161, 0.0606], ["O", 0.2677, 0.598, 0.3302], ["Y", 0.5795, 0.8754, 0.3568], ["Zn", 0.759, 0.5747, 0.5714], ["O", 0.0516, 0.9208, 0.9262], ["O", 0.685, 0.6579, 0.9004], ["Zn", 0.6877, 0.8186, 0.8494], ["O", 0.2281, 0.1055, 0.4988], ["O", 0.1725, 0.0338, 0.2053], ["O", 0.3224, 0.8758, 0.7104], ["Zn", 0.3048, 0.8047, 0.1245], ["Y", 0.1537, 0.3488, 0.9267], ["O", 0.6615, 0.7954, 0.2042], ["O", 0.1904, 0.0973, 0.8272], ["Y", 0.1553, 0.2268, 0.253], ["O", 0.2909, 0.3646, 0.7683], ["Y", 0.2445, 0.1887, 0.6752], ["O", 0.7296, 0.5642, 0.1253], ["O", 0.9883, 0.033, 0.4098], ["O", 0.0955, 0.2129, 0.0526], ["O", 0.8745, 0.8289, 0.1198], ["O", 0.532, 0.3518, 0.167], ["Y", 0.1059, 0.6953, 0.3452], ["Y", 0.5296, 0.0711, 0.862], ["Y", 0.9187, 0.3169, 0.7028], ["Y", 0.7192, 0.9555, 0.0884], ["O", 0.5057, 0.7255, 0.461], ["Y", 0.9811, 0.6051, 0.719], ["O", 0.1353, 0.7773, 0.1651], ["Zn", 0.769, 0.1264, 0.5898], ["O", 0.1699, 0.662, 0.7845], ["O", 0.044, 0.6851, 0.5484], ["O", 0.369, 0.6716, 0.0306], ["Zn", 0.0864, 0.4664, 0.1848], ["Y", 0.567, 0.2946, 0.6394], ["O", 0.7498, 0.5526, 0.3992], ["Y", 0.2131, 0.7482, 0.6068], ["O", 0.9904, 0.3257, 0.2253], ["O", 0.628, 0.4898, 0.6638]]}, "structure_after_r2scan": {"lattice_angstrom": [[11.394, -0.517, 0.173], [-0.517, 11.34, 0.174], [0.173, 0.174, 11.431]], "sites_fractional": [["O", 0.675, 0.1342, 0.0027], ["O", 0.4357, 0.6155, 0.7684], ["O", 0.4464, 0.4227, 0.4762], ["Zn", 0.168, 0.03, 0.5125], ["O", 0.0624, 0.3705, 0.4899], ["O", 0.8644, 0.9716, 0.6575], ["Zn", 0.9231, 0.824, 0.9641], ["Zn", 0.8112, 0.5665, 0.9708], ["Y", 0.3031, 0.9621, 0.3003], ["O", 0.1511, 0.487, 0.0359], ["Y", 0.4317, 0.7814, 0.8513], ["O", 0.2798, 0.8436, 0.9482], ["O", 0.0658, 0.1778, 0.6445], ["Zn", 0.7113, 0.8686, 0.627], ["Zn", 0.4017, 0.6654, 0.3277], ["O", 0.5862, 0.903, 0.74], ["Y", 0.5013, 0.1578, 0.1245], ["Zn", 0.0263, 0.2004, 0.4705], ["O", 0.8204, 0.944, 0.9095], ["O", 0.2409, 0.406, 0.2587], ["Y", 0.9853, 0.0449, 0.7935], ["Y", 0.9827, 0.9664, 0.2366], ["Y", 0.963, 0.8629, 0.5355], ["Zn", 0.2488, 0.5212, 0.7586], ["O", 0.9726, 0.5618, 0.2729], ["O", 0.8055, 0.7363, 0.6123], ["Y", 0.8942, 0.4116, 0.3952], ["O", 0.3582, 0.1499, 0.2618], ["O", 0.5807, 0.2402, 0.4476], ["O", 0.8484, 0.2282, 0.4954], ["Y", 0.811, 0.6822, 0.2563], ["O", 0.4462, 0.1291, 0.6834], ["O", 0.2832, 0.5508, 0.5956], ["O", 0.7605, 0.32, 0.2723], ["Zn", 0.4482, 0.9743, 0.614], ["O", 0.9507, 0.6601, 0.9136], ["Y", 0.248, 0.4303, 0.4487], ["O", 0.8798, 0.4801, 0.6081], ["O", 0.7954, 0.3858, 0.9852], ["Y", 0.5884, 0.419, 0.3307], ["O", 0.1086, 0.9401, 0.6539], ["O", 0.2962, 0.287, 0.0388], ["O", 0.9355, 0.8079, 0.3535], ["Zn", 0.7659, 0.2466, 0.8829], ["Y", 0.1363, 0.6726, 0.9796], ["Y", 0.4763, 0.5752, 0.5856], ["Y", 0.7207, 0.1447, 0.3586], ["O", 0.1839, 0.8712, 0.4271], ["O", 0.4852, 0.5627, 0.2355], ["O", 0.5517, 0.2753, 0.8375], ["Zn", 0.4145, 0.3273, 0.9052], ["O", 0.5749, 0.8558, 0.9846], ["Y", 0.5753, 0.6776, 0.084], ["Y", 0.8803, 0.2571, 0.1233], ["O", 0.9347, 0.2265, 0.8502], ["O", 0.4281, 0.9902, 0.4481], ["Zn", 0.5769, 0.5412, 0.8252], ["Zn", 0.4218, 0.17, 0.4239], ["O", 0.4099, 0.8263, 0.2422], ["O", 0.5134, 0.4719, 0.9737], ["Zn", 0.1837, 0.8598, 0.7812], ["O", 0.7193, 0.1918, 0.7194], ["Y", 0.3608, 0.4691, 0.1083], ["Y", 0.2213, 0.0211, 0.9888], ["O", 0.6934, 0.9794, 0.4852], ["O", 0.4144, 0.0689, 0.9782], ["O", 0.8399, 0.08, 0.2087], ["O", 0.5964, 0.0396, 0.2386], ["O", 0.0673, 0.4463, 0.7726], ["Zn", 0.6454, 0.4103, 0.0595], ["O", 0.2458, 0.6213, 0.3871], ["Y", 0.566, 0.8806, 0.3665], ["Zn", 0.755, 0.5769, 0.5699], ["O", 0.0707, 0.9067, 0.905], ["O", 0.6851, 0.6613, 0.8975], ["Zn", 0.6999, 0.8302, 0.8587], ["O", 0.2635, 0.1843, 0.4938], ["O", 0.1672, 0.019, 0.1771], ["O", 0.3408, 0.8579, 0.6963], ["Zn", 0.3243, 0.7851, 0.1071], ["Y", 0.1231, 0.3146, 0.9181], ["O", 0.6609, 0.7917, 0.2261], ["O", 0.1705, 0.1341, 0.8492], ["Y", 0.1845, 0.2245, 0.2009], ["O", 0.2927, 0.3584, 0.7893], ["Y", 0.2619, 0.195, 0.6904], ["O", 0.725, 0.5685, 0.1245], ["O", 0.0271, 0.0459, 0.4116], ["O", 0.0528, 0.1991, 0.0654], ["O", 0.8786, 0.8392, 0.1256], ["O", 0.528, 0.3393, 0.1691], ["Y", 0.095, 0.7041, 0.3344], ["Y", 0.5593, 0.08, 0.8482], ["Y", 0.9521, 0.3204, 0.6725], ["Y", 0.7195, 0.9577, 0.0949], ["O", 0.468, 0.7327, 0.4758], ["Y", 0.9872, 0.6085, 0.7165], ["O", 0.1568, 0.75, 0.1558], ["Zn", 0.7827, 0.0966, 0.5996], ["O", 0.1725, 0.679, 0.7811], ["O", 0.057, 0.6971, 0.5547], ["O", 0.3824, 0.6551, 0.0253], ["Zn", 0.0875, 0.4642, 0.1966], ["Y", 0.5829, 0.2919, 0.6429], ["O", 0.7365, 0.5417, 0.4014], ["Y", 0.2495, 0.7387, 0.565], ["O", 0.0044, 0.3142, 0.2575], ["O", 0.6224, 0.4871, 0.6671]]}, "run_times": ["r²SCAN and HSE06 on the channel's crystal in our DFT code (8 atoms): 52 s on 16 vCPUs (AMD EPYC).", "melt, quench and vibrations of the glass with PET-MAD, 6 runs (108 atoms): 1,004 to 2,085 s each on 4 vCPUs (AMD EPYC, Intel Xeon).", "r²SCAN relaxation of the glass in our DFT code, 6 runs (108 atoms): 96 to 757 s each on 16 vCPUs (AMD EPYC, Intel Xeon).", "levels of the glass in our DFT code, once with HSE06 and twice with dielectric-dependent PBE0, 6 runs (108 atoms): 250 to 491 s each on 16 vCPUs (AMD EPYC, Intel Xeon).", "melt and quench of the insulator on the channel with PET-MAD, 10 runs (261 atoms): 808 to 1,830 s each on 16 vCPUs (AMD EPYC, Intel Xeon).", "r²SCAN relaxation of the stack in our DFT code, 10 runs (261 atoms): 241 to 1,150 s each on 16 vCPUs (AMD EPYC, Intel Xeon)."]}